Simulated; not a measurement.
{"formula": "CsAgUTe3", "space_group": "Cmcm", "property": "orbital make-up of the electronic states", "method": {"name": "r²SCAN+rVV10, with Löwdin's projections of the states", "program": "our DFT code", "known_error": "In our tests on 61 crystals, our DFT code and VASP agreed within 0.05 eV on a centre and 1 point on a share nine times in ten, but another choice of orbitals often changes a share by 10 to 60% of itself, and typically moves a centre by 0.1 eV, or by 0.3 for an early metal's d and 0.7 for a metal's p."}, "notes": ["Our DFT code projects the states on free atoms' orbitals, made orthogonal by Löwdin's method, and our own script averages over energy, so counts and shares are approximate.", "A shell's centre is the mean energy of the middle 80% of its filled states, over all its element's atoms, and its marks are the means around their 10% and 90% points. Its count includes its share of the bonds, so a formally empty shell has one too.", "Energies are from the valence-band top, and states are counted down to −12 eV, or −17 for Cs 5p, U 6d, Te 5s and Te 5p. A shell may have gaps between its marks, so its centre is a mean and needn't be a level. Weight in a distant band can pull a mark far out, and the centre too.", "In reality the 5f states of U are much changed by spin–orbit coupling and by correlation, which are left out, so their figures are only a rough guide.", "The shares of the highest filled and the lowest empty state are means over any states that are degenerate with them. Those within 0.3 eV can differ, since a flatter band nearby can outweigh that state.", "The rest of the states lies in shells that aren't named, such as most elements' outer s, or in no orbital, as between the atoms. Most metals' empty p shells aren't projected on, so their neighbours' counts and shares take in part of that weight.", "The empty d shell of Cs isn't projected on, so the other atoms' shares take in part of that weight.", "The d shell of U is wide enough to take in part of the neighbours' states, so its weight in the filled states can be too high.", "These states are calculated without spin–orbit coupling, which would split Cs 5p and Te 5p.", "The remaining notes are on the crystal's structure and ground state.", "A partly filled 5f shell has several states in r²SCAN, and a calculation can end in one that is up to 0.1 eV per atom above the lowest, with another gap and another ranking of the magnetic orders.", "The ground state's moments on uranium are the spins alone, without the orbital moments that spin–orbit coupling brings. The real moments on uranium, and their order, may be quite different, or they may vanish.", "With moments on an open 5f shell, the gap in r²SCAN+rVV10 was typically one to two thirds of HSE06's in our tests, both without spin–orbit coupling, which may narrow them.", "With spin–orbit coupling a gap in r²SCAN+rVV10 is usually too narrow, so it needn't be nearer the real one than the gap without.", "r²SCAN+rVV10 can choose the wrong magnetic order, or give one to a crystal that really has none."], "caution": "The crystal's structure or ground state is in some doubt; see the notes after the results.", "structure": {"cell": {"a": 4.455, "b": 16.588, "c": 11.584}, "sites": [["Cs", "4c", 0, 0.2522, 0.25], ["Ag", "4c", 0, 0.5405, 0.25], ["U", "4a", 0, 0, 0], ["Te", "4c", 0, 0.938, 0.25], ["Te", "8f", 0, 0.3738, 0.5452]], "relaxed_in": "r²SCAN+rVV10", "starting_structure": "a calculated one from the Open Quantum Materials Database"}, "values": {"filled_shells": {"Cs 5p": {"electrons_per_atom": 6.0, "centre_eV": -8.48, "lower_mark_eV": -8.7, "upper_mark_eV": -8.4}, "Ag 4d": {"electrons_per_atom": 9.8, "centre_eV": -4.14, "lower_mark_eV": -4.5, "upper_mark_eV": -2.4}, "U 6d": {"electrons_per_atom": 2.5, "centre_eV": null, "lower_mark_eV": null, "upper_mark_eV": -1.2}, "U 5f": {"electrons_per_atom": 3.0, "centre_eV": -0.5, "lower_mark_eV": -1.5, "upper_mark_eV": -0.1}, "Te 5s": {"electrons_per_atom": 1.7, "centre_eV": -10.52, "lower_mark_eV": -11.0, "upper_mark_eV": -8.4}, "Te 5p": {"electrons_per_atom": 4.6, "centre_eV": -1.9, "lower_mark_eV": -3.9, "upper_mark_eV": -0.6}}, "shares_within_0.3_eV_of_the_valence_band_top_percent": {"U 5f": 77, "Te 5p": 19, "U 6d": 1, "Ag 4d": 1, "the rest": 1}, "shares_within_0.3_eV_of_the_conduction_band_bottom_percent": {"U 5f": 79, "Te 5p": 13, "U 6d": 4, "Ag 4d": 1, "Te 5s": 1, "the rest": 2}, "shares_of_the_highest_filled_state_percent": {"U 5f": 67, "Te 5p": 31, "Ag 4d": 1, "the rest": 1}, "shares_of_the_lowest_empty_state_percent": {"U 5f": 86, "Te 5p": 6, "U 6d": 5, "Ag 4d": 1, "the rest": 1}}, "ground_state": {"method": "r²SCAN+rVV10", "program": "our DFT code", "energy_above_hull_meV_per_atom": 0, "magnetic_order": "antiferromagnetic"}, "notes_on_the_results": {"notes": ["Part of U 6d lies far down, among the s bands, which pull its lower mark down to −10.2 eV, and can pull its centre too, which comes out at −3.13 eV, so neither is given as a value.", "The highest energy at which Cs 5p holds most of the states is −8.29 eV, and the next band begins 3.55 eV above that.", "The remaining notes are on the crystal's structure and ground state.", "The ground state's band edges weren't searched for again with spin–orbit coupling, so its gap with that may be too wide."]}, "run_times": {"this_property": ["Our DFT code, r²SCAN+rVV10 single point with density of states (24 atoms, 48 k-points, 245-point k-mesh for the density of states, spin-polarised): 14 min on 32 vCPUs (AMD EPYC)."]}}